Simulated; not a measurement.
{"material": "amorphous Al₂O₃", "defect": "interstitial Zn", "method": "These results are calculated by density functional theory, in the hybrid HSE06 unless a key names another functional. The film is modelled by 6 periodic cells, with no surface, which were chosen from 8 for a low energy and a wide gap. First the learned potential PET-MAD-S 1.6 quenched them from the melt at about 60 K/ps, with springs to keep hot anions from pairing. r²SCAN then aged each by keeping whichever of over 100 local disturbances lowered it, and r²SCAN+rVV10 relaxed it to zero stress. Plain r²SCAN then relaxed its atoms once more. Each site is a random hollow of a cell. The film only relaxes about the defect, and isn't melted or annealed with it, so an impurity that was there during growth may be bonded otherwise. The search can move the defect by a bond or more, and to another place at each charge. Our plane-wave PAW DFT code relaxed each charge at fixed volume and spin, first in r²SCAN (500 eV) from distorted starts and from the neighbouring charges' structures, and then in HSE06 (450 eV) from the best of those, at the k-point (¼, ¼, ¼), with Γ too for the band edges. Spin–orbit coupling and zero-point motion are left out. Charged cells have Kumagai and Oba's correction, and vertical levels that of Gake et al., both in our own code, with the film's dielectric constants from perturbation theory in r²SCAN, at Γ in one to three of its cells.", "known_error": "In our tests, mostly on vacancies, H and main-group guests in oxides and nitrides, a site's thermodynamic level in HSE06 moved by 0.05 eV in VASP at the same structures (root mean square), by 0.2 in a cell four times as large, and by 0.2 with 60% more starts, which moved a mean of six sites by 0.1. Most hardly moved, and a few by 1 eV or more. Those starts moved HSE06's vertical levels by 0.4 eV, and formation energies in both HSE06 and r²SCAN by 0.2, apart from two sites in Si₃N₄. Where we compared them, HSE06's gaps of such cells lay from about 1.5 eV under measured ones (SiO₂ and AlN) to about 1 over (Nb₂O₅), so whether a level near an edge is in a real film's gap isn't settled.", "check_against_measurements": "In HSE06, eleven vertical levels in amorphous oxides were 0.9 eV from measured absorption, photoemission and detrapping energies (root mean square), which misses our bar of 0.6, though an absorption also has the attraction that these leave out. The error in a change was 1.2 eV, against 2.1 for predicting none. HSE06's thermodynamic levels in two silicate glasses failed against redox potentials in melts: under 80% of pairs were in order, and changes were worse than predicting none. A melt compensates each charge and these cells don't, and the errors follow the defect's charge, by about 1 eV for each unit.", "definitions": "A level is the Fermi level at which two relaxed charges are equal in energy, whatever barrier lies between them. A vertical level keeps the atoms of its first charge, and has no attraction between electron and hole. Each method's edges are its own highest filled and lowest empty levels of the same cell with nothing added. They can be tail states, and they and the film's own traps can lie on the miscoordinated atoms that a fast quench leaves. U is the level at which a charge gains an electron less that at which it loses one. It is given only at sites where every carrier is on or beside the defect, and the spin on the Zn changes in both steps with no bond between anions made or broken, so its mean needn't be the difference of the mean levels. A carrier counts as spread if under about half of it lies in a sphere of 15 atoms' volume. So small a cell can't hold a shallow, hydrogen-like state. A state with no unpaired electron is spin-restricted. Each method has its own state of each charge, which is the lowest that it found, except that one with a spread carrier has to be 0.7 eV lower to count, and one with a carrier trapped elsewhere 0.5 eV. Charges that weren't tried can be lower, as the film itself can trap further carriers. A bond is any contact within 0.45 Å of the covalent radii's sum that no third atom bridges at over 80°. Formation energies have the Fermi level at the method's own valence edge, and exchange atoms with hcp Zn. They leave out what the glass itself gained, where undoing the defect shows a gain. If the Zn held all the change, its formal valence would be the charge.", "charges_tried": ["+2", "+1", "0"], "sites": 6, "levels": [{"charges": "+2/+1", "above_valence_edge_in_hse06_ev": {"mean": 3.72, "standard_deviation": 0.58, "sites": 6}, "below_conduction_edge_in_hse06_ev": {"mean": 1.74, "standard_deviation": 0.67, "sites": 6}, "above_valence_edge_by_site_in_hse06_ev": [3.1, 3.75, 4.27, 2.97, 3.91, 4.35], "above_valence_edge_in_r2scan_ev": {"mean": 2.77, "standard_deviation": 0.58, "sites": 6}}, {"charges": "+1/0", "above_valence_edge_in_hse06_ev": {"mean": 3.28, "standard_deviation": 0.26, "sites": 6}, "below_conduction_edge_in_hse06_ev": {"mean": 2.19, "standard_deviation": 0.23, "sites": 6}, "above_valence_edge_by_site_in_hse06_ev": [3.39, 3.57, 3.44, 2.83, 3.21, 3.22], "above_valence_edge_in_r2scan_ev": {"mean": 2.42, "standard_deviation": 0.23, "sites": 6}}, {"charges": "+2/0", "above_valence_edge_in_hse06_ev": {"mean": 3.5, "standard_deviation": 0.36, "sites": 6}, "below_conduction_edge_in_hse06_ev": {"mean": 1.96, "standard_deviation": 0.42, "sites": 6}, "above_valence_edge_by_site_in_hse06_ev": [3.25, 3.66, 3.85, 2.9, 3.56, 3.78], "above_valence_edge_in_r2scan_ev": {"mean": 2.59, "standard_deviation": 0.35, "sites": 6}}], "vertical_levels": [{"from_charge": "+2", "to_charge": "+1", "above_valence_edge_in_hse06_ev": {"mean": 4.62, "sites": 1}, "below_conduction_edge_in_hse06_ev": {"mean": 0.82, "sites": 1}, "above_valence_edge_by_site_in_hse06_ev": [null, null, null, 4.62, null, null], "notes_on_hse06": ["At 5 of the 6 sites there is no value, as a carrier lay away from the defect, the orbital nearest the gap wasn't the defect's, the changed state wasn't found on it, or a calculation failed. The mean leaves such sites out."]}, {"from_charge": "+1", "to_charge": "+2", "above_valence_edge_in_hse06_ev": {"mean": 1.58, "standard_deviation": 0.39, "sites": 6}, "below_conduction_edge_in_hse06_ev": {"mean": 3.89, "standard_deviation": 0.48, "sites": 6}, "above_valence_edge_by_site_in_hse06_ev": [1.39, 1.86, 1.2, 1.15, 2.1, 1.76]}, {"from_charge": "+1", "to_charge": "0", "above_valence_edge_in_hse06_ev": {"mean": 4.87, "standard_deviation": 0.21, "sites": 6}, "below_conduction_edge_in_hse06_ev": {"mean": 0.59, "standard_deviation": 0.31, "sites": 6}, "above_valence_edge_by_site_in_hse06_ev": [4.73, 5.01, 4.82, 4.54, 5.06, 5.05]}, {"from_charge": "0", "to_charge": "+1", "above_valence_edge_in_hse06_ev": {"mean": 1.57, "standard_deviation": 0.41, "sites": 6}, "below_conduction_edge_in_hse06_ev": {"mean": 3.89, "standard_deviation": 0.28, "sites": 6}, "above_valence_edge_by_site_in_hse06_ev": [1.95, 1.95, 1.91, 1.31, 1.07, 1.24]}], "u_by_charge_in_hse06_ev": {"+1": {"mean": -0.45, "standard_deviation": 0.53, "sites": 6}}, "states_in_hse06": [{"charge": "+2", "sites_where_it_is_the_lowest_of_the_charges_tried_somewhere_in_the_gap": 6, "sites_by_unpaired_electrons": {"0": 6}, "bonds_of_the_added_Zn": {"O": {"mean_number": 4.0, "mean_length_angstrom": 2.03}}, "formation_energy_in_r2scan_ev": {"mean": -2.59, "standard_deviation": 0.88, "sites": 6}}, {"charge": "+1", "sites_by_where_its_carriers_lie": {"on or beside the defect": 6}, "sites_where_it_is_the_lowest_of_the_charges_tried_somewhere_in_the_gap": 1, "sites_by_unpaired_electrons": {"1": 6}, "sites_by_element_with_most_spin": {"Zn": 6}, "spin_on_the_added_Zn_where_the_state_has_unpaired_electrons": {"mean": 0.47, "standard_deviation": 0.06, "sites": 6}, "bonds_of_the_added_Zn": {"O": {"mean_number": 2.8, "mean_length_angstrom": 2.1}, "Al": {"mean_number": 0.7, "mean_length_angstrom": 2.64}}, "formation_energy_in_r2scan_ev": {"mean": 0.17, "standard_deviation": 0.77, "sites": 6}}, {"charge": "0", "sites_by_where_its_carriers_lie": {"on or beside the defect": 6}, "sites_where_it_is_the_lowest_of_the_charges_tried_somewhere_in_the_gap": 6, "sites_by_unpaired_electrons": {"0": 6}, "bonds_of_the_added_Zn": {"O": {"mean_number": 1.5, "mean_length_angstrom": 2.11}, "Al": {"mean_number": 1.2, "mean_length_angstrom": 2.55}}, "formation_energy_in_r2scan_ev": {"mean": 2.59, "standard_deviation": 0.71, "sites": 6}}], "film": {"cells": 6, "atoms_in_a_cell": {"Al": 44, "O": 66}, "atoms_of_all_its_cells_by_number_of_bonds_in_r2scan": {"Al": {"4": 123, "5": 122, "6": 19}, "O": {"2": 13, "3": 342, "4": 41}}, "density_in_r2scan_rvv10_g_per_cm3": 3.18, "static_dielectric_constant_in_r2scan": 7.95, "electronic_dielectric_constant_in_r2scan": 2.79, "gap_in_hse06_ev": 5.46, "gap_in_r2scan_ev": 4.36, "cells_found_to_trap_one_hole_stably_with_nothing_added_in_hse06": "6 of 6", "level_of_that_hole_above_valence_edge_in_hse06_ev": {"mean": 0.62, "standard_deviation": 0.25, "sites": 6}, "cells_found_to_trap_one_electron_stably_with_nothing_added_in_hse06": "0 of 6"}, "run_times": ["a batch of r²SCAN relaxations in our DFT code, 91 runs (110 to 111 atoms): 11 to 460 s each on 16 vCPUs (AMD EPYC).", "a batch of r²SCAN single points in our DFT code, 6 runs (110 atoms): 9 to 12 s each on 16 vCPUs (AMD EPYC).", "a batch of HSE06 relaxations in our DFT code, 30 runs (110 to 111 atoms): 42 to 335 s each on 16 vCPUs (AMD EPYC).", "a batch of HSE06 single points in our DFT code, 12 runs (110 to 111 atoms): 19 to 319 s each on 16 vCPUs (AMD EPYC)."]}